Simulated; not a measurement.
{"formula": "HfZrO4", "space_group": "P2_1", "property": "point defect", "of": {"defect": "Na on Zr's site"}, "method": {"name": "DD-RSH-CAM supercell at one k-point, with the atoms relaxed from where r²SCAN left them after a search in PBEsol, and corrected for its size, with r²SCAN's changes of energy in a larger supercell of 192 atoms", "program": "VASP 6.6.1, with our DFT code for the band gap and the permittivities, and pydefect 0.10.1 for the correction", "known_error": "This sort of defect wasn't checked systematically, but donors' levels deeper than 0.1 eV were 0.4 eV from measured ones on average, and anion vacancies' 0.2 eV; those tests had no larger supercell and no relaxation in the hybrid. This method failed a later check on impurities of many sorts, though it would have passed without the cases in Ge. It missed 6 of 24 measured levels, and we allowed at most a fifth. With each missed one put at a band edge, it was off by 19% of the gap on average, and a guess of mid-gap by 28%. That leaves out 82 more, which it hadn't settled or hadn't been run for. Of the 17 in hosts other than Ge it missed 3, and was off by 14%, against that guess's 25%."}, "notes": ["Charges from +1 to −3 were calculated, in a supercell of 96 atoms whose images lie 10.5 Å apart. There, at one mean-value k-point, away from Γ, VASP relaxed 52 defect structures with PBEsol, and then, with r²SCAN, the best at each charge that the defect held. A relaxation stops, often at its first step in the second functional, once it is predicted to gain under 4 meV more in the first or 8 meV in the second, and that gain is counted. One that runs out of steps may have up to 50 meV left. The size correction (after Kumagai and Oba) uses a static permittivity of 20 to 26 by axis.", "VASP then relaxed the perfect cell and six of the defect's structures in DD-RSH-CAM, on the same lattice. The perfect cell's atoms moved by up to 0.06 Å, which gained 0.19 eV, and the defect's structures were given the same moves beforehand. The valence-band top is the perfect cell's highest level, moved by r²SCAN's step from its k-point to the true top. The gap of 6.74 eV is DD-RSH-CAM's by our DFT code on r²SCAN's structure, plus the 0.06 eV by which relaxing widened it at the cell's k-point. These values leave out spin–orbit coupling, which narrows the ground state's gap by 0.03 eV. DD-RSH-CAM's share of exact exchange falls from 100% at short range to 20% at long range, which is the inverse of the crystal's electronic permittivity, and is half way between at 0.3 Å. Where a band edge is made of d levels whose shell isn't full, DD-RSH-CAM's gap can be far too wide: by 1 to 3 eV in the monoxides from MnO to NiO (Liu et al., 2020, J. Phys.: Condens. Matter 32, 015502). In our tests it is 0.7 eV too wide in TiO₂, whose shell is empty, and in LiCoO₂, whose cobalt has no moment, it is 6.5 eV where HSE06 gives 4.2.", "Each charge's spin was chosen at a k-point that splits degenerate levels, and in PBEsol unless another came close there, so a higher one may be the true one. This Na has no valence electron left to give once the defect's charge is −3, so at −1 the further holes are on the host's atoms. Only the nearest neighbours are listed, so longer bonds may be left out.", "The remaining notes are on the crystal's structure and ground state.", "The gap in r²SCAN is typically 20 to 30% too narrow, by our tests."], "values": {"host_band_gap_eV": 6.74, "further_charges_may_be_stable": true}, "structure": {"cell": {"a": 5.051, "b": 5.078, "c": 5.267, "beta": 90.03}, "sites": [["Hf", "2a", 0.2324, 0, 0.032], ["Zr", "2a", 0.2341, 0.5011, 0.4687], ["O", "2a", 0.0367, 0.2498, 0.7327], ["O", "2a", 0.0386, 0.7501, 0.7709], ["O", "2a", 0.428, 0.1387, 0.3662], ["O", "2a", 0.4338, 0.6433, 0.133]], "relaxed_in": "r²SCAN", "starting_structure": "an ordered model of a disordered alloy, made by putting other elements into a structure from the Materials Project or the Crystallography Open Database and relaxing it with the learned potential PET-OMat"}, "ground_state": {"method": "r²SCAN", "program": "our DFT code", "energy_above_hull_meV_per_atom": 19, "magnetic_order": "none"}, "notes_on_the_results": {"notes": ["With r²SCAN, VASP also relaxed the states that are stable or nearly so in a larger supercell, of 192 atoms whose images lie 14.3 Å apart, and corrected them likewise. That changed their energies by +0.02 eV at +1, −0.15 eV at 0, −0.02 eV at −1, +0.03 eV at −2 and +0.01 eV at −3. DD-RSH-CAM wasn't run in that cell, and its energies at those charges are given the same changes.", "As the Fermi level rises through the gap, the defect's charge goes from +1 to 0, then −1, then −3. (+1/0) lies 1.42 eV above the valence-band top and 5.32 eV below the conduction-band bottom. (0/−1) lies 1.96 eV above the valence-band top and 4.77 eV below the conduction-band bottom. (−1/−3) lies 2.17 eV above the valence-band top and 4.57 eV below the conduction-band bottom. It takes more than one electron at once, but there the charge −2 lies 0.08 eV higher, so near that a negative U isn't shown.", "Counting from the valence-band top, the study from r²SCAN's energies, in HSE06's gap of 5.7 eV, has (+1/−1) at 0.98 eV; (−1/−2) at 1.30 eV; (−2/−3) at 1.40 eV. That puts (+1/−1) 4.73 eV, (−1/−2) 4.40 eV and (−2/−3) 4.31 eV below HSE06's conduction-band bottom. That study's energy at a charge of −2 isn't plain r²SCAN's, whose self-interaction tends to spread a carrier. The trapped hole's energy is taken from its orbital, as calculated in the same structure without that carrier. Not all of that study's levels are settled.", "At a charge of −3, it has 7 O at 2.20 to 2.54 Å, where Zr had 7 O at 2.04 to 2.31 Å. At a charge of −1, it has 7 O at 2.07 to 2.46 Å, where Zr had 7 O at 2.04 to 2.31 Å, and one O atom has moved 1.0 Å off its site, and two O have formed a bond of 1.46 Å. At a charge of 0, with one unpaired electron and 68% of the atoms' spin on one O, it has 6 O at 2.07 to 2.43 Å, where Zr had 7 O at 2.04 to 2.31 Å (of which 1 O is now 2.68 Å away), and lies 0.3 Å off the site, and one O atom has moved 1.0 Å off its site, and two O have formed a bond of 1.46 Å. At a charge of +1, with two unpaired electrons and 64% of the atoms' spin on two O, it has 6 O at 2.09 to 2.39 Å, where Zr had 7 O at 2.04 to 2.31 Å (of which 1 O is now 2.77 Å away), and lies 0.4 Å off the site, and one O atom has moved 1.2 Å off its site, and two O have formed a bond of 1.33 Å.", "The defect's own relaxation in DD-RSH-CAM gained 0.21 eV at +1, 0.58 eV at 0, 0.11 eV at −1, 0.06 eV at −2 and 0.05 eV at −3. With self-interaction taken out, the study in r²SCAN traps a hole 1.40 eV from the valence-band top, at a charge of −2. Methods can differ by half an eV or more on such a carrier, even on one structure.", "The following capture's numbers are only for information, and aren't settled, since one of its two states isn't counted as stable. At a charge of −1 the defect can capture an electron from the conduction-band bottom, which frees 4.49 eV. The atoms then move, by 6.0 amu^½ Å in mass-weighted distance, and give 4.51 eV to phonons, which is more than that, so it gives off no light. Of that relaxation, 0.29 eV is the correction for the cell's size, mostly for the ions' polarisation beyond it. The motion and its forces are only those within the cell. By the forces that set off that motion, the phonons' mean energy is 38 meV, and so the Huang–Rhys factor is 118. The two states' parabolas cross 0.00 eV up, which is the classical barrier to capture without light. Any error in DD-RSH-CAM's gap passes into these energies. This capture is at the level (−1/−2), 2.25 eV above the valence-band top and 4.49 eV below the conduction-band bottom. That isn't among the levels above, since the state at a charge of −2 misses being stable by 0.08 eV where it comes nearest. In that state, with one unpaired electron and 78% of the atoms' spin on one O, it has 7 O at 2.19 to 2.54 Å, where Zr had 7 O at 2.04 to 2.31 Å.", "The functionals HSE06 and DD-RSH-CAM agree that this defect can turn positive (a donor level) or negative (an acceptor level), and that it is stable at a charge of +1, 0, −1 and −3. A level counts here however deep it is, and needn't dope the crystal. Further charges may be stable in DD-RSH-CAM. The defect has no settled list of charges in r²SCAN. Of the levels that can be compared, (+1/0) differs most: HSE06 and DD-RSH-CAM put it 12% and 21% of the way up their gaps, and differ by 9% of the gap. Levels that aren't settled in r²SCAN are left out of this comparison, and the functionals may differ more on those. These results aren't independent: each hybrid starts from r²SCAN's structures and spins and tries no other charge, and r²SCAN takes HSE06's band edges."]}, "run_times": {"this_property": ["Our DFT code, r²SCAN DFPT permittivity and Born charges with their ground state (12 atoms, 90 k-points, further k-points of its own for the field's response): 8 s on 16 vCPUs (AMD EPYC).", "Our DFT code, RPA@r²SCAN dielectric matrix at one q-point with its ground state (12 atoms, 4 k-points, 1,213 empty bands, 150 eV screening cutoff): 12 s on 16 vCPUs (AMD EPYC).", "Our DFT code, DD-RSH-CAM single point (12 atoms, 36 k-points): 28 s on 16 vCPUs (Intel Xeon).", "Our DFT code, DD-RSH-CAM's screened stand-in single point with band energies (12 atoms, 36 k-points, bands at 9 k-points): 82 s on 16 vCPUs (AMD EPYC).", "Our DFT code, r²SCAN single point (12 atoms, 90 k-points): 17 s on 4 vCPUs (Intel Xeon Platinum 8488C).", "Our DFT code, HSE06 single point with band energies (12 atoms, 36 k-points, bands at 9 k-points): 2.0 min on 16 vCPUs (AMD EPYC).", "Our DFT code, r²SCAN single point with band energies (12 atoms, 128 k-points, bands at 4 k-points): 21 s on 4 vCPUs (Intel Xeon).", "Our DFT code, r²SCAN DFPT Γ-point phonons, permittivity and Born charges with their ground state (12 atoms, 90 k-points, further k-points of its own for the field's response): 1.8 min on 4 vCPUs (Intel Xeon 6975P-C).", "pydefect, finite-size charge corrections, 74 runs: 2 to 5 s each on 4 vCPUs, summing to 2.9 min.", "Its runs, timed or not, include those on the perfect crystal, and the semilocal search for the defect's structures."]}}